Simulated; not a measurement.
{"material": "amorphous Sn₀.₆Ta₀.₄O₂.₂ on 4H-SiC", "family": "amorphous insulators on GaN and silicon carbide", "design": {"channel": "4H-SiC", "host": "Sn", "guest": "Ta", "share": 0.4, "nitrogen": 0}, "what": "one periodic stack of amorphous Sn₀.₆Ta₀.₄O₂.₂ and 4H-SiC(0001), with two interfaces", "formula": "Sn18Ta12C120H24O78Si120", "method": "Quenched from the melt with the learned potential PET-MAD, and partly relaxed in r²SCAN with the channel's inner planes held. The barriers use this stack's line-up, HSE06 edges for the channel, and dielectric-dependent PBE0 edges for the vibrating glass. The channel is two mirrored halves, whose backs are capped with hydrogen and face each other across a gap.", "check_against_measurements": {"summary": "Barriers for holes were compared with 18 photoemission values from three groups, mostly of simple oxides on GaN. A change of insulator within one group's values was 0.63 eV off, against 1.03 eV for predicting no change, but among the metal oxides alone it was hardly better than predicting no change. Barriers for electrons failed the same check (1.6 eV off, no better than no change), and oxynitrides, the interface's own dipole and the other properties are unchecked.", "properties": {"barrier for holes": {"bar": "missed, with an error in a change of 0.63 eV, where 0.5 was allowed and predicting no change gives 1.03", "least_change_taken_as_resolved": "0.65 eV"}}, "failed": {"barrier for electrons": "an error in a change of 1.63 eV, against a bar of 0.50 and 1.60 for predicting no change"}}, "known_limit": "Against 12 measured cases on GaN and SiC, ten of this method's conduction edges were within about 0.8 eV, as often high as low. MgO's was about 3 eV too low, and that of an oxide of Al and Ti 1.5 eV too high. So a change in the barrier for electrons between insulators was no better than predicting none.", "caveats": ["By our own rule, a cell is partly crystallised if its cations' strongest Bragg peak is over half a perfect crystal's. Glassy ones have 0.15 to 0.4 of it, and some lie between.", "The hybrid's gaps of these glasses can miss those of real films by about 2 eV either way. Silica's is 9.9 eV against a measured 8.9 (Afanas'ev and Stesmans, 2000), and MgO's barriers on GaN are 2.3 eV for holes and 0.1 for electrons, against a measured 1.2 and 2.8 (Supardan and colleagues, 2019)."], "quench_ps": 13.8, "partly_crystallised": false, "strongest_bragg_peak_of_the_cations": 0.244, "barriers_ev": {"electrons": -1.132, "holes": 2.427}, "r2scan_gap_at_one_k_point_ev": 1.32, "largest_force_left_ev_angstrom": 0.625, "structure_from_learned_potential": {"lattice_angstrom": [[9.228, 5.328, 0.0], [-9.228, 5.328, 0.0], [0.0, 0.0, 44.158]], "sites_fractional": [["Si", 0.999, 0.5037, 0.6213], ["Si", 0.1667, 0.8349, 0.6216], ["Si", 0.9962, 0.9992, 0.6182], ["Si", 0.1677, 0.3373, 0.6208], ["Si", 0.3287, 0.6678, 0.6223], ["Si", 0.3305, 0.1668, 0.6207], ["Si", 0.5048, 0.5064, 0.6229], ["Si", 0.6644, 0.8356, 0.6205], ["Si", 0.4947, 0.0008, 0.6234], ["Si", 0.669, 0.3332, 0.6224], ["Si", 0.8357, 0.6713, 0.6186], ["Si", 0.8315, 0.1635, 0.6198], ["C", 0.1646, 0.6682, 0.6063], ["C", 0.332, 0.0016, 0.6067], ["C", 0.1662, 0.1697, 0.6059], ["C", 0.3355, 0.5032, 0.6076], ["C", 0.4967, 0.835, 0.6076], ["C", 0.5007, 0.3353, 0.6084], ["C", 0.6663, 0.6699, 0.606], ["C", 0.8298, 0.9985, 0.6047], ["C", 0.6641, 0.1652, 0.6072], ["C", 0.832, 0.5, 0.6063], ["C", 0.0033, 0.8362, 0.6052], ["C", 0.999, 0.3349, 0.6071], ["Si", 0.1662, 0.667, 0.564], ["Si", 0.3332, 0.0001, 0.5641], ["Si", 0.1669, 0.1675, 0.5635], ["Si", 0.3341, 0.5008, 0.5645], ["Si", 0.4991, 0.8338, 0.5645], ["Si", 0.5003, 0.3339, 0.5647], ["Si", 0.666, 0.6671, 0.5637], ["Si", 0.8322, 0.9993, 0.563], ["Si", 0.6656, 0.166, 0.5643], ["Si", 0.833, 0.4994, 0.5639], ["Si", 0.0012, 0.8337, 0.5632], ["Si", 0.9999, 0.3338, 0.5641], ["C", 0.1667, 0.5, 0.5494], ["C", 0.3333, 0.8333, 0.5494], ["C", 0.1667, 1.0, 0.5494], ["C", 0.3333, 0.3333, 0.5494], ["C", 0.5, 0.6667, 0.5494], ["C", 0.5, 0.1667, 0.5494], ["C", 0.6667, 0.5, 0.5494], ["C", 0.8333, 0.8333, 0.5494], ["C", 0.6667, 1.0, 0.5494], ["C", 0.8333, 0.3333, 0.5494], ["C", 0.0, 0.6667, 0.5494], ["C", 0.0, 0.1667, 0.5494], ["Si", 0.1667, 0.5, 0.5066], ["Si", 0.3333, 0.8333, 0.5066], ["Si", 0.1667, 1.0, 0.5066], ["Si", 0.3333, 0.3333, 0.5066], ["Si", 0.5, 0.6667, 0.5066], ["Si", 0.5, 0.1667, 0.5066], ["Si", 0.6667, 0.5, 0.5066], ["Si", 0.8333, 0.8333, 0.5066], ["Si", 0.6667, 1.0, 0.5066], ["Si", 0.8333, 0.3333, 0.5066], ["Si", 0.0, 0.6667, 0.5066], ["Si", 0.0, 0.1667, 0.5066], ["C", 0.1667, 0.6667, 0.4923], ["C", 0.3333, 0.0, 0.4923], ["C", 0.1667, 0.1667, 0.4923], ["C", 0.3333, 0.5, 0.4923], ["C", 0.5, 0.8333, 0.4923], ["C", 0.5, 0.3333, 0.4923], ["C", 0.6667, 0.6667, 0.4923], ["C", 0.8333, 0.0, 0.4923], ["C", 0.6667, 0.1667, 0.4923], ["C", 0.8333, 0.5, 0.4923], ["C", 0.0, 0.8333, 0.4923], ["C", 0.0, 0.3333, 0.4923], ["Si", 0.1667, 0.6667, 0.4495], ["Si", 0.3333, 0.0, 0.4495], ["Si", 0.1667, 0.1667, 0.4495], ["Si", 0.3333, 0.5, 0.4495], ["Si", 0.5, 0.8333, 0.4495], ["Si", 0.5, 0.3333, 0.4495], ["Si", 0.6667, 0.6667, 0.4495], ["Si", 0.8333, 0.0, 0.4495], ["Si", 0.6667, 0.1667, 0.4495], ["Si", 0.8333, 0.5, 0.4495], ["Si", 0.0, 0.8333, 0.4495], ["Si", 0.0, 0.3333, 0.4495], ["C", 1.0, 0.5, 0.4354], ["C", 0.1667, 0.8333, 0.4354], ["C", 0.0, 0.0, 0.4354], ["C", 0.1667, 0.3333, 0.4354], ["C", 0.3333, 0.6667, 0.4354], ["C", 0.3333, 0.1667, 0.4354], ["C", 0.5, 0.5, 0.4354], ["C", 0.6667, 0.8333, 0.4354], ["C", 0.5, 1.0, 0.4354], ["C", 0.6667, 0.3333, 0.4354], ["C", 0.8333, 0.6667, 0.4354], ["C", 0.8333, 0.1667, 0.4354], ["Si", 1.0, 0.5, 0.3925], ["Si", 0.1667, 0.8333, 0.3925], ["Si", 0.0, 0.0, 0.3925], ["Si", 0.1667, 0.3333, 0.3925], ["Si", 0.3333, 0.6667, 0.3925], ["Si", 0.3333, 0.1667, 0.3925], ["Si", 0.5, 0.5, 0.3925], ["Si", 0.6667, 0.8333, 0.3925], ["Si", 0.5, 1.0, 0.3925], ["Si", 0.6667, 0.3333, 0.3925], ["Si", 0.8333, 0.6667, 0.3925], ["Si", 0.8333, 0.1667, 0.3925], ["C", 0.1667, 0.6667, 0.3782], ["C", 0.3333, 0.0, 0.3782], ["C", 0.1667, 0.1667, 0.3782], ["C", 0.3333, 0.5, 0.3782], ["C", 0.5, 0.8333, 0.3782], ["C", 0.5, 0.3333, 0.3782], ["C", 0.6667, 0.6667, 0.3782], ["C", 0.8333, 0.0, 0.3782], ["C", 0.6667, 0.1667, 0.3782], ["C", 0.8333, 0.5, 0.3782], ["C", 0.0, 0.8333, 0.3782], ["C", 0.0, 0.3333, 0.3782], ["H", 0.1667, 0.6667, 0.354], ["H", 0.3333, 0.0, 0.354], ["H", 0.1667, 0.1667, 0.354], ["H", 0.3333, 0.5, 0.354], ["H", 0.5, 0.8333, 0.354], ["H", 0.5, 0.3333, 0.354], ["H", 0.6667, 0.6667, 0.354], ["H", 0.8333, 0.0, 0.354], ["H", 0.6667, 0.1667, 0.354], ["H", 0.8333, 0.5, 0.354], ["H", 0.0, 0.8333, 0.354], ["H", 0.0, 0.3333, 0.354], ["Si", 0.0008, 0.5066, 0.9988], ["Si", 0.1702, 0.8457, 0.9968], ["Si", 0.0022, 0.0023, 0.0008], ["Si", 0.1671, 0.3375, 0.0006], ["Si", 0.3352, 0.6707, 0.9995], ["Si", 0.3349, 0.1697, 0.9996], ["Si", 0.5001, 0.5014, 0.0004], ["Si", 0.6703, 0.8339, 0.9977], ["Si", 0.5043, 0.003, 0.0009], ["Si", 0.6722, 0.3331, 0.0013], ["Si", 0.8296, 0.6653, 0.9997], ["Si", 0.8438, 0.1744, 0.0], ["C", 0.1685, 0.6746, 0.0126], ["C", 0.3368, 0.0045, 0.0144], ["C", 0.1686, 0.1703, 0.0149], ["C", 0.3343, 0.5026, 0.0149], ["C", 0.504, 0.8351, 0.0138], ["C", 0.5034, 0.3348, 0.0139], ["C", 0.6668, 0.6686, 0.0144], ["C", 0.8343, 0.0019, 0.0138], ["C", 0.6723, 0.1681, 0.015], ["C", 0.8342, 0.5028, 0.0148], ["C", 0.9987, 0.8326, 0.0138], ["C", 0.004, 0.3416, 0.0151], ["Si", 0.1669, 0.6685, 0.0558], ["Si", 0.3333, 0.0003, 0.0566], ["Si", 0.1671, 0.1673, 0.057], ["Si", 0.3333, 0.5004, 0.0569], ["Si", 0.5009, 0.8333, 0.0564], ["Si", 0.5003, 0.3333, 0.0567], ["Si", 0.6668, 0.6674, 0.0567], ["Si", 0.833, 1.0, 0.0565], ["Si", 0.6678, 0.1668, 0.0571], ["Si", 0.8337, 0.5007, 0.057], ["Si", 0.9999, 0.8327, 0.0564], ["Si", 0.0008, 0.3351, 0.057], ["C", 0.1667, 0.5, 0.0712], ["C", 0.3333, 0.8333, 0.0712], ["C", 0.1667, 1.0, 0.0712], ["C", 0.3333, 0.3333, 0.0712], ["C", 0.5, 0.6667, 0.0712], ["C", 0.5, 0.1667, 0.0712], ["C", 0.6667, 0.5, 0.0712], ["C", 0.8333, 0.8333, 0.0712], ["C", 0.6667, 1.0, 0.0712], ["C", 0.8333, 0.3333, 0.0712], ["C", 0.0, 0.6667, 0.0712], ["C", 0.0, 0.1667, 0.0712], ["Si", 0.1667, 0.5, 0.114], ["Si", 0.3333, 0.8333, 0.114], ["Si", 0.1667, 1.0, 0.114], ["Si", 0.3333, 0.3333, 0.114], ["Si", 0.5, 0.6667, 0.114], ["Si", 0.5, 0.1667, 0.114], ["Si", 0.6667, 0.5, 0.114], ["Si", 0.8333, 0.8333, 0.114], ["Si", 0.6667, 1.0, 0.114], ["Si", 0.8333, 0.3333, 0.114], ["Si", 0.0, 0.6667, 0.114], ["Si", 0.0, 0.1667, 0.114], ["C", 0.1667, 0.6667, 0.1283], ["C", 0.3333, 0.0, 0.1283], ["C", 0.1667, 0.1667, 0.1283], ["C", 0.3333, 0.5, 0.1283], ["C", 0.5, 0.8333, 0.1283], ["C", 0.5, 0.3333, 0.1283], ["C", 0.6667, 0.6667, 0.1283], ["C", 0.8333, 0.0, 0.1283], ["C", 0.6667, 0.1667, 0.1283], ["C", 0.8333, 0.5, 0.1283], ["C", 0.0, 0.8333, 0.1283], ["C", 0.0, 0.3333, 0.1283], ["Si", 0.1667, 0.6667, 0.1711], ["Si", 0.3333, 0.0, 0.1711], ["Si", 0.1667, 0.1667, 0.1711], ["Si", 0.3333, 0.5, 0.1711], ["Si", 0.5, 0.8333, 0.1711], ["Si", 0.5, 0.3333, 0.1711], ["Si", 0.6667, 0.6667, 0.1711], ["Si", 0.8333, 0.0, 0.1711], ["Si", 0.6667, 0.1667, 0.1711], ["Si", 0.8333, 0.5, 0.1711], ["Si", 0.0, 0.8333, 0.1711], ["Si", 0.0, 0.3333, 0.1711], ["C", 1.0, 0.5, 0.1852], ["C", 0.1667, 0.8333, 0.1852], ["C", 0.0, 0.0, 0.1852], ["C", 0.1667, 0.3333, 0.1852], ["C", 0.3333, 0.6667, 0.1852], ["C", 0.3333, 0.1667, 0.1852], ["C", 0.5, 0.5, 0.1852], ["C", 0.6667, 0.8333, 0.1852], ["C", 0.5, 1.0, 0.1852], ["C", 0.6667, 0.3333, 0.1852], ["C", 0.8333, 0.6667, 0.1852], ["C", 0.8333, 0.1667, 0.1852], ["Si", 1.0, 0.5, 0.2281], ["Si", 0.1667, 0.8333, 0.2281], ["Si", 0.0, 0.0, 0.2281], ["Si", 0.1667, 0.3333, 0.2281], ["Si", 0.3333, 0.6667, 0.2281], ["Si", 0.3333, 0.1667, 0.2281], ["Si", 0.5, 0.5, 0.2281], ["Si", 0.6667, 0.8333, 0.2281], ["Si", 0.5, 1.0, 0.2281], ["Si", 0.6667, 0.3333, 0.2281], ["Si", 0.8333, 0.6667, 0.2281], ["Si", 0.8333, 0.1667, 0.2281], ["C", 0.1667, 0.6667, 0.2424], ["C", 0.3333, 0.0, 0.2424], ["C", 0.1667, 0.1667, 0.2424], ["C", 0.3333, 0.5, 0.2424], ["C", 0.5, 0.8333, 0.2424], ["C", 0.5, 0.3333, 0.2424], ["C", 0.6667, 0.6667, 0.2424], ["C", 0.8333, 0.0, 0.2424], ["C", 0.6667, 0.1667, 0.2424], ["C", 0.8333, 0.5, 0.2424], ["C", 0.0, 0.8333, 0.2424], ["C", 0.0, 0.3333, 0.2424], ["H", 0.1667, 0.6667, 0.2666], ["H", 0.3333, 0.0, 0.2666], ["H", 0.1667, 0.1667, 0.2666], ["H", 0.3333, 0.5, 0.2666], ["H", 0.5, 0.8333, 0.2666], ["H", 0.5, 0.3333, 0.2666], ["H", 0.6667, 0.6667, 0.2666], ["H", 0.8333, 0.0, 0.2666], ["H", 0.6667, 0.1667, 0.2666], ["H", 0.8333, 0.5, 0.2666], ["H", 0.0, 0.8333, 0.2666], ["H", 0.0, 0.3333, 0.2666], ["O", 0.1349, 0.4268, 0.781], ["O", 0.3385, 0.6699, 0.9631], ["Sn", 0.6816, 0.9771, 0.7647], ["Sn", 0.2016, 0.3529, 0.8654], ["O", 0.0985, 0.1242, 0.7646], ["Sn", 0.9452, 0.3781, 0.7593], ["O", 0.324, 0.1705, 0.963], ["O", 0.0482, 0.869, 0.7931], ["O", 0.174, 0.438, 0.9108], ["O", 0.6126, 0.3225, 0.914], ["O", 0.8564, 0.2863, 0.8225], ["Ta", 0.9229, 0.4016, 0.8594], ["O", 0.9171, 0.578, 0.8552], ["O", 0.8263, 0.1437, 0.6564], ["O", 0.7127, 0.1304, 0.7074], ["O", 0.9864, 0.5096, 0.9624], ["O", 0.9856, 0.0026, 0.6545], ["O", 0.2219, 0.8098, 0.716], ["O", 0.1861, 0.7833, 0.873], ["Ta", 0.0033, 0.7666, 0.874], ["O", 0.3471, 0.466, 0.8127], ["O", 0.8176, 0.6437, 0.9051], ["O", 0.6145, 0.9985, 0.863], ["O", 0.9966, 0.5074, 0.6584], ["O", 0.7129, 0.572, 0.7882], ["Sn", 0.1558, 0.6279, 0.6884], ["O", 0.5222, 0.0154, 0.7569], ["Sn", 0.3239, 0.9986, 0.6886], ["Sn", 0.1459, 0.7978, 0.7633], ["Ta", 0.6618, 0.8478, 0.8499], ["O", 0.7315, 0.8433, 0.8885], ["O", 0.4166, 0.2997, 0.7846], ["O", 0.8509, 0.6903, 0.6544], ["Sn", 0.9757, 0.9623, 0.7345], ["O", 0.1753, 0.8346, 0.6589], ["O", 0.6273, 0.971, 0.8087], ["O", 0.6248, 0.6712, 0.8347], ["Ta", 0.163, 0.0449, 0.9349], ["Ta", 0.9953, 0.9956, 0.8075], ["O", 0.4936, 0.5012, 0.9639], ["O", 0.9758, 0.5748, 0.7679], ["O", 0.8569, 0.1735, 0.7662], ["Ta", 0.4822, 0.2319, 0.88], ["O", 0.4384, 0.0877, 0.8465], ["Sn", 0.7725, 0.3391, 0.6975], ["Sn", 0.6922, 0.7175, 0.9253], ["O", 0.3088, 0.1528, 0.6582], ["O", 0.5246, 0.5242, 0.6597], ["Sn", 0.3375, 0.5128, 0.9392], ["O", 0.0627, 0.8868, 0.9096], ["Sn", 0.6158, 0.1427, 0.9328], ["O", 0.7778, 0.1427, 0.9135], ["O", 0.0585, 0.1439, 0.9189], ["O", 0.8218, 0.856, 0.7021], ["Ta", 0.6545, 0.1499, 0.8279], ["Ta", 0.4552, 0.6403, 0.737], ["Sn", 0.2845, 0.6183, 0.8111], ["O", 0.6067, 0.8582, 0.7246], ["Ta", 0.238, 0.3111, 0.7793], ["O", 0.9858, 0.4345, 0.7139], ["Sn", 0.7902, 0.5685, 0.749], ["O", 0.3396, 0.4294, 0.746], ["O", 0.9774, 0.2644, 0.8768], ["O", 0.1746, 0.8852, 0.9614], ["O", 0.4806, 0.0025, 0.6602], ["O", 0.1409, 0.1859, 0.8184], ["O", 0.8041, 0.6441, 0.9625], ["O", 0.4221, 0.7456, 0.8465], ["O", 0.6908, 0.325, 0.9645], ["O", 0.5109, 0.0042, 0.9646], ["O", 0.3086, 0.1751, 0.9013], ["Sn", 0.7033, 0.6509, 0.6845], ["O", 0.0138, 0.0069, 0.9647], ["O", 0.674, 0.3288, 0.659], ["O", 0.9668, 0.7729, 0.7392], ["O", 0.2496, 0.7696, 0.797], ["O", 0.1646, 0.043, 0.7086], ["O", 0.1659, 0.3475, 0.9637], ["O", 0.7923, 0.5386, 0.7037], ["O", 0.8724, 0.1951, 0.9642], ["O", 0.7248, 0.3454, 0.7449], ["O", 0.6665, 0.8436, 0.658], ["O", 0.4507, 0.0366, 0.9034], ["O", 0.3136, 0.6648, 0.6585], ["Sn", 0.8245, 0.4966, 0.9345], ["Ta", 0.4753, 0.1575, 0.7581], ["O", 0.4576, 0.6988, 0.7762], ["O", 0.9202, 0.4273, 0.9056], ["O", 0.0112, 0.8976, 0.8473], ["O", 0.6127, 0.6022, 0.7266], ["Ta", 0.7621, 0.0022, 0.689], ["Sn", 0.3945, 0.8999, 0.8672], ["Sn", 0.5448, 0.4781, 0.8139], ["O", 0.595, 0.2216, 0.797], ["O", 0.1263, 0.4985, 0.8436], ["O", 0.4943, 0.6017, 0.9092], ["O", 0.6981, 0.2819, 0.863], ["Sn", 0.1333, 0.1622, 0.6789], ["O", 0.2849, 0.0174, 0.7624], ["O", 0.5016, 0.3747, 0.8533], ["O", 0.8375, 0.9181, 0.7715], ["Ta", 0.9801, 0.2626, 0.924], ["O", 0.295, 0.6131, 0.7167], ["O", 0.8402, 0.9765, 0.8321], ["O", 0.961, 0.1202, 0.7078], ["O", 0.4643, 0.1696, 0.7145], ["O", 0.681, 0.8291, 0.9609], ["O", 0.1719, 0.3385, 0.6582]]}, "structure_after_r2scan": {"lattice_angstrom": [[9.228, 5.328, 0.0], [-9.228, 5.328, 0.0], [0.0, 0.0, 44.158]], "sites_fractional": [["Si", 0.001, 0.5044, 0.621], ["Si", 0.1674, 0.835, 0.6211], ["Si", 0.996, 0.0018, 0.6192], ["Si", 0.1687, 0.3367, 0.6211], ["Si", 0.3308, 0.6681, 0.6218], ["Si", 0.3311, 0.1663, 0.6206], ["Si", 0.5043, 0.5059, 0.6224], ["Si", 0.6651, 0.8369, 0.6194], ["Si", 0.4954, 0.0007, 0.6225], ["Si", 0.6686, 0.3325, 0.6223], ["Si", 0.8346, 0.6715, 0.6202], ["Si", 0.835, 0.1697, 0.618], ["C", 0.1662, 0.6689, 0.6063], ["C", 0.3323, 0.0019, 0.6065], ["C", 0.166, 0.1688, 0.6066], ["C", 0.3354, 0.5026, 0.6077], ["C", 0.4973, 0.835, 0.6073], ["C", 0.5005, 0.3349, 0.6085], ["C", 0.667, 0.6702, 0.6063], ["C", 0.8316, 0.0012, 0.6048], ["C", 0.6649, 0.1662, 0.6069], ["C", 0.8324, 0.5013, 0.6073], ["C", 0.0018, 0.837, 0.6067], ["C", 0.0028, 0.3379, 0.6066], ["Si", 0.1665, 0.667, 0.5638], ["Si", 0.3332, 0.0001, 0.5638], ["Si", 0.1667, 0.1671, 0.5636], ["Si", 0.3339, 0.5005, 0.5643], ["Si", 0.4991, 0.8335, 0.5641], ["Si", 0.5003, 0.3337, 0.5645], ["Si", 0.6663, 0.667, 0.5637], ["Si", 0.8328, 0.9997, 0.5628], ["Si", 0.6656, 0.1662, 0.5639], ["Si", 0.833, 0.4999, 0.5641], ["Si", 0.0006, 0.8339, 0.5637], ["Si", 0.0011, 0.3347, 0.5636], ["C", 0.1667, 0.5, 0.5494], ["C", 0.3333, 0.8333, 0.5494], ["C", 0.1667, 1.0, 0.5494], ["C", 0.3333, 0.3333, 0.5494], ["C", 0.5, 0.6667, 0.5494], ["C", 0.5, 0.1667, 0.5494], ["C", 0.6667, 0.5, 0.5494], ["C", 0.8333, 0.8333, 0.5494], ["C", 0.6667, 1.0, 0.5494], ["C", 0.8333, 0.3333, 0.5494], ["C", 0.0, 0.6667, 0.5494], ["C", 0.0, 0.1667, 0.5494], ["Si", 0.1667, 0.5, 0.5066], ["Si", 0.3333, 0.8333, 0.5066], ["Si", 0.1667, 1.0, 0.5066], ["Si", 0.3333, 0.3333, 0.5066], ["Si", 0.5, 0.6667, 0.5066], ["Si", 0.5, 0.1667, 0.5066], ["Si", 0.6667, 0.5, 0.5066], ["Si", 0.8333, 0.8333, 0.5066], ["Si", 0.6667, 1.0, 0.5066], ["Si", 0.8333, 0.3333, 0.5066], ["Si", 0.0, 0.6667, 0.5066], ["Si", 0.0, 0.1667, 0.5066], ["C", 0.1667, 0.6667, 0.4923], ["C", 0.3333, 0.0, 0.4923], ["C", 0.1667, 0.1667, 0.4923], ["C", 0.3333, 0.5, 0.4923], ["C", 0.5, 0.8333, 0.4923], ["C", 0.5, 0.3333, 0.4923], ["C", 0.6667, 0.6667, 0.4923], ["C", 0.8333, 0.0, 0.4923], ["C", 0.6667, 0.1667, 0.4923], ["C", 0.8333, 0.5, 0.4923], ["C", 0.0, 0.8333, 0.4923], ["C", 0.0, 0.3333, 0.4923], ["Si", 0.1667, 0.6667, 0.4495], ["Si", 0.3333, 0.0, 0.4495], ["Si", 0.1667, 0.1667, 0.4495], ["Si", 0.3333, 0.5, 0.4495], ["Si", 0.5, 0.8333, 0.4495], ["Si", 0.5, 0.3333, 0.4495], ["Si", 0.6667, 0.6667, 0.4495], ["Si", 0.8333, 0.0, 0.4495], ["Si", 0.6667, 0.1667, 0.4495], ["Si", 0.8333, 0.5, 0.4495], ["Si", 0.0, 0.8333, 0.4495], ["Si", 0.0, 0.3333, 0.4495], ["C", 1.0, 0.5, 0.4354], ["C", 0.1667, 0.8333, 0.4354], ["C", 0.0, 0.0, 0.4354], ["C", 0.1667, 0.3333, 0.4354], ["C", 0.3333, 0.6667, 0.4354], ["C", 0.3333, 0.1667, 0.4354], ["C", 0.5, 0.5, 0.4354], ["C", 0.6667, 0.8333, 0.4354], ["C", 0.5, 1.0, 0.4354], ["C", 0.6667, 0.3333, 0.4354], ["C", 0.8333, 0.6667, 0.4354], ["C", 0.8333, 0.1667, 0.4354], ["Si", 1.0, 0.5, 0.3925], ["Si", 0.1667, 0.8333, 0.3925], ["Si", 0.0, 0.0, 0.3925], ["Si", 0.1667, 0.3333, 0.3925], ["Si", 0.3333, 0.6667, 0.3925], ["Si", 0.3333, 0.1667, 0.3925], ["Si", 0.5, 0.5, 0.3925], ["Si", 0.6667, 0.8333, 0.3925], ["Si", 0.5, 1.0, 0.3925], ["Si", 0.6667, 0.3333, 0.3925], ["Si", 0.8333, 0.6667, 0.3925], ["Si", 0.8333, 0.1667, 0.3925], ["C", 0.1667, 0.6667, 0.3782], ["C", 0.3333, 0.0, 0.3782], ["C", 0.1667, 0.1667, 0.3782], ["C", 0.3333, 0.5, 0.3782], ["C", 0.5, 0.8333, 0.3782], ["C", 0.5, 0.3333, 0.3782], ["C", 0.6667, 0.6667, 0.3782], ["C", 0.8333, 0.0, 0.3782], ["C", 0.6667, 0.1667, 0.3782], ["C", 0.8333, 0.5, 0.3782], ["C", 0.0, 0.8333, 0.3782], ["C", 0.0, 0.3333, 0.3782], ["H", 0.1667, 0.6667, 0.354], ["H", 0.3333, 0.0, 0.354], ["H", 0.1667, 0.1667, 0.354], ["H", 0.3333, 0.5, 0.354], ["H", 0.5, 0.8333, 0.354], ["H", 0.5, 0.3333, 0.354], ["H", 0.6667, 0.6667, 0.354], ["H", 0.8333, 0.0, 0.354], ["H", 0.6667, 0.1667, 0.354], ["H", 0.8333, 0.5, 0.354], ["H", 0.0, 0.8333, 0.354], ["H", 0.0, 0.3333, 0.354], ["Si", 0.0026, 0.5039, 0.9999], ["Si", 0.1688, 0.8379, 0.999], ["Si", 0.9995, 0.9966, 0.0021], ["Si", 0.1651, 0.3328, 0.9991], ["Si", 0.3335, 0.6648, 0.9981], ["Si", 0.3311, 0.1641, 0.999], ["Si", 0.5013, 0.4994, 0.9992], ["Si", 0.669, 0.8314, 0.9984], ["Si", 0.5011, 0.998, 0.0013], ["Si", 0.6707, 0.3289, 0.0007], ["Si", 0.8305, 0.6632, 0.001], ["Si", 0.841, 0.1691, 0.0003], ["C", 0.1699, 0.6701, 0.0129], ["C", 0.335, 0.0012, 0.0144], ["C", 0.1667, 0.1673, 0.0141], ["C", 0.3338, 0.4979, 0.0132], ["C", 0.5009, 0.83, 0.0132], ["C", 0.5016, 0.3315, 0.0122], ["C", 0.6657, 0.665, 0.0142], ["C", 0.8332, 0.9988, 0.014], ["C", 0.6702, 0.1642, 0.0145], ["C", 0.8336, 0.4985, 0.0145], ["C", 0.9986, 0.8289, 0.0147], ["C", 0.0032, 0.3372, 0.0143], ["Si", 0.1676, 0.6677, 0.0563], ["Si", 0.3332, 0.0001, 0.0569], ["Si", 0.1669, 0.1673, 0.0569], ["Si", 0.3332, 0.4995, 0.0564], ["Si", 0.5, 0.8321, 0.0564], ["Si", 0.5, 0.3328, 0.0564], ["Si", 0.6661, 0.6665, 0.0569], ["Si", 0.8326, 0.9995, 0.0569], ["Si", 0.6675, 0.1662, 0.0571], ["Si", 0.8334, 0.4998, 0.0572], ["Si", 0.9997, 0.8319, 0.0571], ["Si", 0.0009, 0.3342, 0.0569], ["C", 0.1667, 0.5, 0.0712], ["C", 0.3333, 0.8333, 0.0712], ["C", 0.1667, 1.0, 0.0712], ["C", 0.3333, 0.3333, 0.0712], ["C", 0.5, 0.6667, 0.0712], ["C", 0.5, 0.1667, 0.0712], ["C", 0.6667, 0.5, 0.0712], ["C", 0.8333, 0.8333, 0.0712], ["C", 0.6667, 1.0, 0.0712], ["C", 0.8333, 0.3333, 0.0712], ["C", 0.0, 0.6667, 0.0712], ["C", 0.0, 0.1667, 0.0712], ["Si", 0.1667, 0.5, 0.114], ["Si", 0.3333, 0.8333, 0.114], ["Si", 0.1667, 1.0, 0.114], ["Si", 0.3333, 0.3333, 0.114], ["Si", 0.5, 0.6667, 0.114], ["Si", 0.5, 0.1667, 0.114], ["Si", 0.6667, 0.5, 0.114], ["Si", 0.8333, 0.8333, 0.114], ["Si", 0.6667, 1.0, 0.114], ["Si", 0.8333, 0.3333, 0.114], ["Si", 0.0, 0.6667, 0.114], ["Si", 0.0, 0.1667, 0.114], ["C", 0.1667, 0.6667, 0.1283], ["C", 0.3333, 0.0, 0.1283], ["C", 0.1667, 0.1667, 0.1283], ["C", 0.3333, 0.5, 0.1283], ["C", 0.5, 0.8333, 0.1283], ["C", 0.5, 0.3333, 0.1283], ["C", 0.6667, 0.6667, 0.1283], ["C", 0.8333, 0.0, 0.1283], ["C", 0.6667, 0.1667, 0.1283], ["C", 0.8333, 0.5, 0.1283], ["C", 0.0, 0.8333, 0.1283], ["C", 0.0, 0.3333, 0.1283], ["Si", 0.1667, 0.6667, 0.1711], ["Si", 0.3333, 0.0, 0.1711], ["Si", 0.1667, 0.1667, 0.1711], ["Si", 0.3333, 0.5, 0.1711], ["Si", 0.5, 0.8333, 0.1711], ["Si", 0.5, 0.3333, 0.1711], ["Si", 0.6667, 0.6667, 0.1711], ["Si", 0.8333, 0.0, 0.1711], ["Si", 0.6667, 0.1667, 0.1711], ["Si", 0.8333, 0.5, 0.1711], ["Si", 0.0, 0.8333, 0.1711], ["Si", 0.0, 0.3333, 0.1711], ["C", 1.0, 0.5, 0.1852], ["C", 0.1667, 0.8333, 0.1852], ["C", 0.0, 0.0, 0.1852], ["C", 0.1667, 0.3333, 0.1852], ["C", 0.3333, 0.6667, 0.1852], ["C", 0.3333, 0.1667, 0.1852], ["C", 0.5, 0.5, 0.1852], ["C", 0.6667, 0.8333, 0.1852], ["C", 0.5, 1.0, 0.1852], ["C", 0.6667, 0.3333, 0.1852], ["C", 0.8333, 0.6667, 0.1852], ["C", 0.8333, 0.1667, 0.1852], ["Si", 1.0, 0.5, 0.2281], ["Si", 0.1667, 0.8333, 0.2281], ["Si", 0.0, 0.0, 0.2281], ["Si", 0.1667, 0.3333, 0.2281], ["Si", 0.3333, 0.6667, 0.2281], ["Si", 0.3333, 0.1667, 0.2281], ["Si", 0.5, 0.5, 0.2281], ["Si", 0.6667, 0.8333, 0.2281], ["Si", 0.5, 1.0, 0.2281], ["Si", 0.6667, 0.3333, 0.2281], ["Si", 0.8333, 0.6667, 0.2281], ["Si", 0.8333, 0.1667, 0.2281], ["C", 0.1667, 0.6667, 0.2424], ["C", 0.3333, 0.0, 0.2424], ["C", 0.1667, 0.1667, 0.2424], ["C", 0.3333, 0.5, 0.2424], ["C", 0.5, 0.8333, 0.2424], ["C", 0.5, 0.3333, 0.2424], ["C", 0.6667, 0.6667, 0.2424], ["C", 0.8333, 0.0, 0.2424], ["C", 0.6667, 0.1667, 0.2424], ["C", 0.8333, 0.5, 0.2424], ["C", 0.0, 0.8333, 0.2424], ["C", 0.0, 0.3333, 0.2424], ["H", 0.1667, 0.6667, 0.2666], ["H", 0.3333, 0.0, 0.2666], ["H", 0.1667, 0.1667, 0.2666], ["H", 0.3333, 0.5, 0.2666], ["H", 0.5, 0.8333, 0.2666], ["H", 0.5, 0.3333, 0.2666], ["H", 0.6667, 0.6667, 0.2666], ["H", 0.8333, 0.0, 0.2666], ["H", 0.6667, 0.1667, 0.2666], ["H", 0.8333, 0.5, 0.2666], ["H", 0.0, 0.8333, 0.2666], ["H", 0.0, 0.3333, 0.2666], ["O", 0.1122, 0.3909, 0.7825], ["O", 0.3286, 0.6527, 0.9611], ["Sn", 0.675, 0.9494, 0.7642], ["Sn", 0.1494, 0.2996, 0.8585], ["O", 0.0843, 0.0796, 0.7707], ["Sn", 0.9286, 0.3461, 0.7577], ["O", 0.3101, 0.1535, 0.9618], ["O", 0.0343, 0.8291, 0.7952], ["O", 0.1891, 0.3776, 0.9025], ["O", 0.5682, 0.2719, 0.9138], ["O", 0.8238, 0.2436, 0.8234], ["Ta", 0.8786, 0.3557, 0.8614], ["O", 0.8899, 0.5356, 0.8565], ["O", 0.8404, 0.1657, 0.6551], ["O", 0.7069, 0.0936, 0.705], ["O", 0.001, 0.5146, 0.9629], ["O", 0.9838, 0.0179, 0.6566], ["O", 0.2195, 0.7897, 0.7156], ["O", 0.1599, 0.7399, 0.8736], ["Ta", 0.9788, 0.7282, 0.8769], ["O", 0.2985, 0.4027, 0.8238], ["O", 0.793, 0.5944, 0.9065], ["O", 0.5943, 0.9423, 0.8632], ["O", 0.0015, 0.5085, 0.6583], ["O", 0.687, 0.5418, 0.7895], ["Sn", 0.1604, 0.616, 0.6872], ["O", 0.5345, 0.0125, 0.7529], ["Sn", 0.3217, 0.9859, 0.6874], ["Sn", 0.1381, 0.771, 0.7627], ["Ta", 0.6404, 0.7867, 0.8589], ["O", 0.7561, 0.8111, 0.8923], ["O", 0.3978, 0.2845, 0.7848], ["O", 0.843, 0.6901, 0.6566], ["Sn", 0.9703, 0.942, 0.7345], ["O", 0.1738, 0.8321, 0.6585], ["O", 0.6006, 0.9414, 0.8054], ["O", 0.5938, 0.6081, 0.8428], ["Ta", 0.1473, 0.0075, 0.9373], ["Ta", 0.9668, 0.9434, 0.8101], ["O", 0.5019, 0.5056, 0.961], ["O", 0.9633, 0.5449, 0.7681], ["O", 0.8525, 0.1425, 0.7646], ["Ta", 0.4449, 0.1763, 0.8807], ["O", 0.4125, 0.0302, 0.8469], ["Sn", 0.7367, 0.3029, 0.6992], ["Sn", 0.6839, 0.6896, 0.9312], ["O", 0.3096, 0.149, 0.6587], ["O", 0.5197, 0.52, 0.6595], ["Sn", 0.3317, 0.4991, 0.9362], ["O", 0.0382, 0.8395, 0.9125], ["Sn", 0.6054, 0.1201, 0.9323], ["O", 0.7581, 0.0971, 0.9138], ["O", 0.0281, 0.0949, 0.918], ["O", 0.7928, 0.8401, 0.7058], ["Ta", 0.6217, 0.1001, 0.828], ["Ta", 0.4184, 0.5838, 0.7397], ["Sn", 0.2537, 0.573, 0.8134], ["O", 0.5421, 0.7826, 0.7382], ["Ta", 0.2128, 0.2766, 0.779], ["O", 0.9508, 0.3931, 0.7132], ["Sn", 0.7802, 0.5437, 0.7518], ["O", 0.2689, 0.3383, 0.7403], ["O", 0.9501, 0.2187, 0.8756], ["O", 0.1694, 0.8664, 0.9625], ["O", 0.4806, 0.0018, 0.6594], ["O", 0.095, 0.142, 0.8254], ["O", 0.8095, 0.6412, 0.9631], ["O", 0.3924, 0.694, 0.8484], ["O", 0.6911, 0.3184, 0.9632], ["O", 0.4997, 0.9936, 0.9647], ["O", 0.2667, 0.1182, 0.8991], ["Sn", 0.6897, 0.63, 0.6865], ["O", 0.0046, 0.9877, 0.9656], ["O", 0.669, 0.324, 0.6593], ["O", 0.9579, 0.7501, 0.7395], ["O", 0.2515, 0.731, 0.7921], ["O", 0.161, 0.0227, 0.7083], ["O", 0.1614, 0.338, 0.9608], ["O", 0.7716, 0.5132, 0.7064], ["O", 0.867, 0.1851, 0.9636], ["O", 0.7065, 0.3155, 0.7471], ["O", 0.6744, 0.8541, 0.6569], ["O", 0.4326, 0.9917, 0.9042], ["O", 0.3227, 0.667, 0.6586], ["Sn", 0.8375, 0.4869, 0.9377], ["Ta", 0.4695, 0.1355, 0.7582], ["O", 0.4083, 0.5784, 0.7822], ["O", 0.9054, 0.3876, 0.9076], ["O", 0.9921, 0.8613, 0.8497], ["O", 0.5681, 0.5509, 0.7252], ["Ta", 0.799, 0.015, 0.6829], ["Sn", 0.3726, 0.8494, 0.8699], ["Sn", 0.5163, 0.4402, 0.816], ["O", 0.5643, 0.1864, 0.799], ["O", 0.0929, 0.4505, 0.8444], ["O", 0.4953, 0.6232, 0.9084], ["O", 0.6693, 0.231, 0.8655], ["Sn", 0.1531, 0.1709, 0.6819], ["O", 0.2802, 0.9899, 0.7624], ["O", 0.4632, 0.3144, 0.8527], ["O", 0.8265, 0.8858, 0.7718], ["Ta", 0.9601, 0.2176, 0.9235], ["O", 0.2589, 0.5593, 0.7182], ["O", 0.7888, 0.8913, 0.831], ["O", 0.9761, 0.1142, 0.7098], ["O", 0.4693, 0.1602, 0.7132], ["O", 0.6796, 0.8256, 0.9615], ["O", 0.1743, 0.3366, 0.6589]]}, "definitions": "The barrier for holes is the channel's valence edge less the insulator's, and that for electrons is the insulator's conduction edge less the channel's. By our own rule, the glass's valence edge passes over one filled level for every 20 anions, which in oxides usually puts it 0.2 to 0.7 eV under the highest, and with nitrogen can put it further. Its conduction edge passes over up to as many empty levels that are spread over fewer than ten atoms.", "run_times": ["r²SCAN and HSE06 on the channel's crystal (8 atoms): 8 s on 16 vCPUs (Intel Xeon).", "melt, quench and vibrations of the glass with PET-MAD, 6 runs (112 atoms): 1,865 to 2,452 s each on 4 vCPUs (AMD EPYC).", "r²SCAN relaxation of the glass in the DFT code, 6 runs (112 atoms): 153 to 952 s each on 16 vCPUs (AMD EPYC, Intel Xeon).", "levels of the glass in the DFT code, once with HSE06 and twice with dielectric-dependent PBE0, 6 runs (112 atoms): 381 to 1,181 s each on 16 vCPUs (AMD EPYC, Intel Xeon).", "melt and quench of the insulator on the channel with PET-MAD, 10 runs (276 atoms): 595 to 3,825 s each on 16 vCPUs (AMD EPYC, Intel Xeon).", "r²SCAN relaxation of the stack in the DFT code, 10 runs (372 atoms): 335 to 848 s each on 16 vCPUs (Intel Xeon)."]}